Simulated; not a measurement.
{"what": "The passage of one Nb atom through graphene with a divacancy whose 4 rim atoms are replaced by O.", "series": ["Metals through graphene with a divacancy whose 4 rim atoms are replaced by O (the metal changes)", "Nb through openings in graphene (the opening changes)"], "method": "Plane-wave PAW DFT in our DFT code, with a smooth cutoff about 540 eV, Gaussian smearing of 0.05 eV, a dipole correction and a search for lower electronic states at each minimum and top. Structures, and every value that names no other method, are from r²SCAN+rVV10 on a shifted 2×2 k-mesh, at its own lattice constant. The values of HSE06+rVV10, rev-vdW-DF2, RPBE are single points at those structures, and not their own minima or saddles. HSE06's rVV10 has our DFT code's own fitted damping. RPBE has no dispersion. Each value under energies includes the change that r²SCAN+rVV10 gave on a shifted 4×4 k-mesh. The periodic cell is neutral, with one guest, and the sheet free-standing, with no substrate, metal film or field. Energies are static, with no zero-point or thermal terms, and with collinear spin and no spin–orbit coupling.", "search": "The learned potential PET-MAD-S 1.6 proposed the structures: it dropped the atom on up to ten spots of each face (or of one, where they're alike) and put it at 16 random places in the sheet, all within 2.5 Å of the defect's middle, and relaxed 15 ways through, of which 1 had its minima relaxed in DFT. The minima and tops given here were then relaxed in r²SCAN+rVV10, with every atom free and the cell fixed, the tops by a climbing elastic band. The atom was also dropped into the widest channel, and straight over the potential's best landing, in r²SCAN+rVV10 itself. The path is the lowest over all those hops, which may be joined through copies by symmetry. Hops that looked far lower than the highest weren't climbed. No path was tried on which the atom stays behind in place of one of the sheet's, so a lower route may exist. The hops include a band down the opening's middle, which r²SCAN+rVV10 climbed with no proposal.", "lab_check": "The barriers are unchecked, as we found no measured one for a metal's passage through a known opening. Against related measurements, mostly on supported sheets or bulk crystals, r²SCAN+rVV10 missed two of our marks. Taking a top under the free atom's energy plus 0.3 eV as passable, it gave 4 of 5 reported outcomes (3 of them inferred with DFT's help), but not the only one that was blocked, Au at bilayer silica. For K on graphene it gave a binding 46% (0.46 eV) stronger, and a height just over 7% lower, than those on graphite, against marks of 25% and 7%. It met our marks on 6 bond lengths in graphene's holes (1.2% off on average; 4 are EXAFS fits of N-doped carbon powders) and on adatoms' sites and magnetism (5 of 6 right, but not Co's site).", "known_errors": "The search can miss a lower path or minimum. A second one, with other random starts and twice the effort, moved 5 of 58 random cases' barriers by over 0.1 eV: one down by 0.4 eV (53%), and four up by 8 to 14%. Another learned potential led DFT to a barrier over 0.1 eV lower in 2 of 27 (by 4 to 5%), and to such a deeper minimum in 1 of 28 (by 7% of its binding). Cells about twice as large moved 10 barriers by 0.05 eV on average (1.5% of their mean, but 45% of the smallest), and their binding energies by up to 7%, though the cases that depend most on the k-mesh weren't among them. In 4 cases VASP, on the same structures, differed by up to 0.02 eV in the barrier (at most 8%) and up to 0.13 eV in the binding energy (29% of that one).", "definitions": "A minimum counts if the guest has pulled none of the sheet's atoms from its place and lies within 3.3 Å of the defect's axis, or else only where no other was found. A landing is the lowest such one that an atom dropped from that side relaxed into, which can lie within the sheet, or at which the proposed paths stopped at over 0.5 Å from the middle on that side, if the way from there has the same top. A barrier is the path's top over that landing, so it leaves out the energy to get away again afterwards. The binding energy is the free atom's and the empty sheet's, less that of the deepest minimum that counts, which needn't lie on the path. A height is over the sheet's middle plane, as that lies about the atom. The solid metal is bcc Nb.", "empty_sheet": {"cell": "C66O4", "unstrained_lattice_constant_A": 2.455, "faces_are_alike": true, "widest_straight_channel_radius_to_the_nuclei_A": 1.9, "buckling_A": 0.01, "cell_moment_muB": {"r²SCAN+rVV10": 0.0, "HSE06+rVV10": 0.0, "rev-vdW-DF2": 0.0, "RPBE": 0.0}, "work_function_of_the_upper_face_eV": 3.96, "about": "This is the lowest form that was found from starts near the plain cut. One whose atoms have hopped to other sites could be lower.", "largest_move_as_the_opening_relaxed_A": 0.1}, "free_atom_moment_muB": {"r²SCAN+rVV10": 5.0, "HSE06+rVV10": 5.0, "rev-vdW-DF2": 5.0, "RPBE": 5.0}, "outcome": "A trap lies on the path, out of which the atom has to climb about 3.1 eV in r²SCAN+rVV10, more than the barrier from above. In r²SCAN+rVV10 the opening holds the atom 3.1 eV more tightly than the perfect sheet does, so getting away costs more than passing.", "energies": {"barrier_from_above_eV": {"r²SCAN+rVV10": 0.28, "HSE06+rVV10": 0.33, "rev-vdW-DF2": 0.19, "RPBE": 0.24}, "binding_energy_eV": {"r²SCAN+rVV10": 4.3, "HSE06+rVV10": 4.06, "rev-vdW-DF2": 4.63, "RPBE": 3.63}, "top_over_the_free_atom_eV": {"r²SCAN+rVV10": -3.02, "HSE06+rVV10": -2.78, "rev-vdW-DF2": -3.35, "RPBE": -2.41}, "top_over_the_deepest_minimum_eV": {"r²SCAN+rVV10": 1.28, "HSE06+rVV10": 1.28, "rev-vdW-DF2": 1.28, "RPBE": 1.22}, "deepest_minimum_over_the_solid_metal_eV": {"r²SCAN+rVV10": 2.46}, "top_over_the_solid_metal_eV": {"r²SCAN+rVV10": 3.74}, "deepest_minimum_over_an_adatom_on_the_perfect_sheet_eV": {"r²SCAN+rVV10": -3.06, "HSE06+rVV10": -2.86, "rev-vdW-DF2": -3.16, "RPBE": -2.9}, "top_over_an_adatom_on_the_perfect_sheet_eV": {"r²SCAN+rVV10": -1.78, "HSE06+rVV10": -1.58, "rev-vdW-DF2": -1.88, "RPBE": -1.68}}, "agreement": {"barrier_from_above": "The 4 functionals span 0.14 eV (50% of r²SCAN+rVV10's value), and agree on the sign.", "binding_energy": "The 4 functionals span 1.00 eV (23% of r²SCAN+rVV10's value), and agree on the sign.", "top_over_the_free_atom": "The 4 functionals span 0.94 eV (31% of r²SCAN+rVV10's value), and agree on the sign."}, "landing_from_above": {"height_A": 0.78, "nearest_neighbours_A": {"O": [2.03, 2.19], "C": [2.1, 2.2, 2.47]}, "guest_hirshfeld_moment_muB": 2.0, "guest_bader_charge_e": 1.54, "sheet_bonds_opened": ["C–O from 1.38 to 2.64 Å"], "largest_move_of_a_sheet_atom_A": 1.67, "cell_moment_muB": {"r²SCAN+rVV10": 3.0, "HSE06+rVV10": 3.0, "rev-vdW-DF2": 2.81, "RPBE": 2.93}, "work_function_of_the_upper_face_eV": 3.89}, "deepest_minimum": {"height_A": 0.01, "nearest_neighbours_A": {"O": [1.98, 1.98], "C": [2.0, 2.01, 2.31]}, "guest_hirshfeld_moment_muB": 0.57, "guest_bader_charge_e": 2.07, "sheet_bonds_opened": ["C–O from 1.38 to 2.54 Å", "C–O from 1.38 to 2.54 Å"], "largest_move_of_a_sheet_atom_A": 1.45, "cell_moment_muB": {"r²SCAN+rVV10": 1.0, "HSE06+rVV10": 1.0, "rev-vdW-DF2": 0.97, "RPBE": 1.0}, "work_function_of_the_upper_face_eV": 4.11}, "top_of_the_path": {"height_A": -0.19, "nearest_neighbours_A": {"O": [1.93, 2.17, 2.45], "C": [2.1, 2.14]}, "guest_hirshfeld_moment_muB": 1.62, "guest_bader_charge_e": 1.66, "sheet_bonds_opened": ["C–O from 1.38 to 2.80 Å"], "largest_move_of_a_sheet_atom_A": 2.19, "cell_moment_muB": {"r²SCAN+rVV10": 3.0, "HSE06+rVV10": 3.0, "rev-vdW-DF2": 2.97, "RPBE": 2.99}, "work_function_of_the_upper_face_eV": 3.93, "energy_of_bending_the_sheet_alone_eV": 4.59}, "lower_minimum_with_an_atom_of_the_sheet_out_of_its_place": {"under_the_deepest_that_counts_eV": 1.77, "height_A": -0.05, "from_the_axis_A": 1.07, "nearest_neighbours_A": {"O": [1.71, 2.02], "C": [2.17, 2.28, 2.28]}, "sheet_bonds_opened": ["C–O from 1.38 to 2.49 Å", "C–O from 1.38 to 3.20 Å", "C–O from 1.38 to 3.12 Å"]}, "path": {"about": "From above to below, in r²SCAN+rVV10, without the finer mesh. Energies count from the landing from above, and the images' include the smearing's entropy.", "steps": [{"minimum_eV": 0.0, "height_A": 0.78, "nearest_neighbours_A": {"O": [2.03, 2.19], "C": [2.1, 2.2, 2.47]}}, {"hop": "climbed", "top_eV": 0.29, "images_height_A": [0.78, -0.19, -0.62, 0.05, -0.34], "images_eV": [0.0, 0.29, -1.72, -2.53, -0.62], "images_cell_moment_muB": [3.0, 3.0, 1.0, 1.0, 1.0], "its_dips_relaxed": [{"minimum_eV": -2.53, "height_A": 0.1, "nearest_neighbours_A": {"O": [1.71, 2.21], "C": [2.09, 2.18]}}]}, {"minimum_eV": -0.62, "height_A": -0.34, "nearest_neighbours_A": {"O": [1.91, 2.16, 2.35], "C": [2.01, 2.21, 2.49]}}, {"hop": "climbed", "top_eV": -0.38, "images_height_A": [-0.34, -0.46, -0.29, 0.03, 0.31], "images_eV": [-0.62, -0.38, -2.16, -2.52, -2.5], "images_cell_moment_muB": [1.0, 1.0, 1.0, 1.0, 0.0]}, {"minimum_eV": -2.5, "height_A": 0.31, "nearest_neighbours_A": {"O": [1.7, 2.15, 2.3], "C": [2.06, 2.25, 2.58]}}, {"hop": "climbed", "top_eV": -1.88, "images_height_A": [0.31, 0.24, 0.22, -0.01, -0.05], "images_eV": [-2.5, -2.52, -1.88, -2.69, -2.78], "images_cell_moment_muB": [0.0, 1.0, 1.0, 0.0, 0.0]}, {"minimum_eV": -2.78, "height_A": -0.05, "nearest_neighbours_A": {"O": [1.71, 2.02], "C": [2.17, 2.28, 2.28]}}, {"hop": "climbed", "top_eV": -0.37, "images_height_A": [-0.05, 0.05, -0.08, 0.03, 0.09, 0.05], "images_eV": [-2.78, -2.56, -0.37, -0.9, -0.78, -2.78], "images_cell_moment_muB": [0, 0, 0, 0, 0, 0], "its_dips_relaxed": [{"minimum_eV": -1.01, "height_A": 0.01, "nearest_neighbours_A": {"O": [1.98, 1.98], "C": [2.0, 2.01, 2.31]}}]}, {"minimum_eV": -2.78, "height_A": 0.05, "nearest_neighbours_A": {"O": [1.71, 2.02], "C": [2.17, 2.28, 2.28]}}, {"hop": "climbed", "top_eV": -1.88, "images_height_A": [0.05, 0.0, -0.22, -0.26, -0.31], "images_eV": [-2.78, -2.69, -1.88, -2.52, -2.5], "images_cell_moment_muB": [0.0, 0.0, 1.0, 1.0, 0.0]}, {"minimum_eV": -2.5, "height_A": -0.31, "nearest_neighbours_A": {"O": [1.7, 2.15, 2.3], "C": [2.06, 2.25, 2.58]}}, {"hop": "a copy of another by symmetry", "top_eV": -0.38, "images_height_A": [-0.31, -0.03, 0.29, 0.46, 0.34], "images_eV": [-2.5, -2.52, -2.16, -0.38, -0.62], "images_cell_moment_muB": [0.0, 1.0, 1.0, 1.0, 1.0]}, {"minimum_eV": -0.62, "height_A": 0.34, "nearest_neighbours_A": {"O": [1.91, 2.16, 2.35], "C": [2.01, 2.21, 2.49]}}, {"hop": "a copy of another by symmetry", "top_eV": 0.29, "images_height_A": [0.34, -0.05, 0.62, 0.19, -0.78], "images_eV": [-0.62, -2.53, -1.72, 0.29, 0.0], "images_cell_moment_muB": [1.0, 1.0, 1.0, 3.0, 3.0], "its_dips_relaxed": [{"minimum_eV": -2.53, "height_A": -0.1, "nearest_neighbours_A": {"O": [1.71, 2.21], "C": [2.09, 2.18]}}]}, {"minimum_eV": 0.0, "height_A": -0.78, "nearest_neighbours_A": {"O": [2.03, 2.19], "C": [2.1, 2.2, 2.47]}}], "higher_paths_tops_eV": [2.6, 3.16]}, "structures": {"about": "Cartesian positions in Å, from r²SCAN+rVV10, of the guest and of 24 of the sheet's atoms about its way.", "cell": [[14.728, 0.0, 0.0], [-7.364, 12.755, 0.0], [0.0, 0.0, 14.0]], "empty": ["C -1.78 2.49 0.00", "O -0.58 1.81 0.00", "C -1.82 3.88 0.00", "C 1.82 -3.88 0.00", "O 0.58 -1.81 0.00", "C 1.78 -2.49 0.00", "O 1.86 0.41 0.00", "C 3.04 -0.30 0.00", "C 0.63 2.48 0.00", "C 1.84 1.78 0.00", "C -0.59 4.62 0.00", "C 0.63 3.90 0.00", "C 2.98 -1.72 0.00", "C 3.06 2.49 0.00", "C -4.27 -0.37 0.00", "C -4.30 -1.79 0.00", "C -3.06 -2.49 0.00", "C -3.04 0.30 0.00", "O -1.86 -0.41 0.00", "C -4.24 2.45 0.00", "C -2.98 1.72 0.00", "C -0.63 -3.90 0.00", "C -1.84 -1.78 0.00", "C -0.63 -2.48 0.00"], "landing_from_above": ["Nb -1.01 -0.31 0.26", "C -1.87 2.57 0.36", "O -0.63 1.84 0.38", "C -1.84 3.94 0.30", "C 1.83 -3.90 -0.12", "O 0.62 -1.93 -0.75", "C 1.81 -2.52 -0.31", "O 1.82 0.40 0.08", "C 3.04 -0.31 -0.05", "C 0.62 2.50 0.24", "C 1.81 1.79 0.14", "C -0.61 4.65 0.25", "C 0.61 3.92 0.23", "C 2.98 -1.73 -0.16", "C 3.04 2.49 0.12", "C -4.22 -0.33 0.03", "C -4.25 -1.75 -0.24", "C -3.05 -2.51 -0.49", "C -3.00 0.36 0.33", "O -1.63 -0.82 -1.61", "C -4.28 2.50 0.27", "C -3.04 1.79 0.34", "C -0.61 -3.96 -0.19", "C -1.79 -1.97 -0.97", "C -0.60 -2.61 -0.54"], "deepest_minimum": ["Nb -1.18 0.68 0.02", "C -1.95 2.52 -0.16", "O -0.10 1.67 1.36", "C -1.87 3.90 0.05", "C 1.82 -3.89 0.02", "O 0.60 -1.85 -0.26", "C 1.80 -2.50 -0.06", "O 1.91 0.41 0.25", "C 3.07 -0.31 0.05", "C 0.76 2.43 0.65", "C 1.93 1.79 0.26", "C -0.62 4.58 0.22", "C 0.62 3.86 0.35", "C 3.00 -1.73 0.00", "C 3.10 2.50 0.03", "C -4.31 -0.33 -0.02", "C -4.27 -1.75 -0.20", "C -3.03 -2.46 -0.35", "C -3.16 0.43 0.20", "O -1.50 -0.73 -1.34", "C -4.39 2.54 0.01", "C -3.18 1.84 0.02", "C -0.62 -3.93 -0.05", "C -1.73 -1.87 -0.64", "C -0.59 -2.56 -0.27"], "top_of_the_path": ["Nb -0.97 -0.05 -0.63", "C -1.87 2.59 0.32", "O -0.62 1.87 0.32", "C -1.84 3.96 0.35", "C 1.82 -3.90 -0.06", "O 0.58 -1.94 -0.66", "C 1.80 -2.53 -0.27", "O 1.79 0.42 -0.05", "C 3.02 -0.30 -0.10", "C 0.62 2.53 0.24", "C 1.81 1.81 0.11", "C -0.61 4.67 0.33", "C 0.61 3.94 0.28", "C 2.97 -1.72 -0.17", "C 3.05 2.50 0.12", "C -4.21 -0.32 -0.22", "C -4.25 -1.76 -0.34", "C -3.06 -2.54 -0.49", "C -2.96 0.41 -0.14", "O -1.66 -1.18 -2.04", "C -4.27 2.51 0.20", "C -3.02 1.81 0.16", "C -0.61 -3.99 -0.15", "C -1.78 -2.00 -0.93", "C -0.60 -2.69 -0.56"]}, "run_times": ["relaxation with r²SCAN+rVV10 in our DFT code (2 atoms): 4 s on 8 vCPUs (AMD EPYC).", "starting structures, relaxed by the learned potential PET-MAD-S 1.6 (70 atoms): 58 s on 4 vCPUs (AMD EPYC).", "r²SCAN+rVV10 relaxations in our DFT code, with searches for lower electronic states, 14 runs (70 to 71 atoms): 95 to 471 s each on 16 vCPUs (AMD EPYC, Intel Xeon).", "a search for resting places and paths, by the learned potential PET-MAD-S 1.6 (71 atoms): 850 s on 8 vCPUs (Intel Xeon).", "r²SCAN+rVV10 climbing elastic band in our DFT code, with a search for lower electronic states at its top, 9 runs (71 atoms): 428 to 1,756 s each on 16 vCPUs (AMD EPYC, Intel Xeon).", "single points in our DFT code, with searches for lower electronic states, by r²SCAN+rVV10, rev-vdW-DF2, RPBE, 5 runs (1 to 71 atoms): 75 to 466 s each on 16 vCPUs (AMD EPYC).", "HSE06+rVV10 single point in our DFT code, started from r²SCAN+rVV10's, with searches for lower electronic states, 4 runs (70 to 71 atoms): 28 to 53 s each on one H200.", "single points in our DFT code, with searches for lower electronic states, by r²SCAN+rVV10 (70 atoms): 128 s on 16 vCPUs (AMD EPYC).", "HSE06+rVV10 single point in our DFT code, started from r²SCAN+rVV10's, with searches for lower electronic states (1 atoms): 41 s on one H100.", "r²SCAN+rVV10 relaxation of the solid metal in our DFT code (1 atoms): 9 s on 8 vCPUs (AMD EPYC)."]}